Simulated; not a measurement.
{"formula": "RbTlSiSe3", "space_group": "C2/m", "property": "relaxed structure and formation energy", "method": {"name": "r²SCAN+rVV10", "program": "our DFT code"}, "notes": ["A learned potential took the relaxation's first steps, and DFT finished it. No distortion of lower symmetry was looked for, except any that an order of spins or orbitals brings, so the crystal may be unstable against one.", "The values with spin–orbit coupling rest on a further run, with no atom moved. All the others leave it out. In our tests on six compounds, our DFT code and VASP differed by 0.01 eV per atom on average in the coupling's effect on the formation energy.", "The hull is built from a list of measured and predicted phases of these elements, in the same method. Most of those were relaxed by a learned potential and then loosely by DFT, which in a few left the potential's cell as it was.", "Without spin–orbit coupling, which lowers free atoms of Tl, Pb, Bi and Po, the cohesive energy is too high.", "A label such as Se1 counts that element's sites, in the structure's order.", "The formation energy is relative to bcc Rb, hcp Tl, diamond Si and trigonal Se.", "Our list of phases has no other structure of this formula, so none was compared.", "The gap in r²SCAN+rVV10 is typically 20 to 30% too narrow, by our tests."], "structure": {"cell": {"a": 13.192, "b": 6.948, "c": 9.682, "beta": 123.85}, "sites": [["Rb", "4i", 0.2045, 0, 0.827], ["Tl", "4i", 0.3951, 0, 0.607], ["Si", "4i", 0.1146, 0, 0.1845], ["Se", "4g", 0, 0.2485, 0], ["Se", "4i", 0.1078, 0, 0.4092], ["Se", "4i", 0.3042, 0, 0.2419]], "relaxed_in": "r²SCAN+rVV10", "before_relaxation": {"source": "a calculated one from the Open Quantum Materials Database", "space_group": "C2/m", "cell": {"a": 13.844, "b": 7.071, "c": 10.066, "beta": 126.04}, "sites": [["Rb", "4i", 0.1971, 0, 0.82], ["Tl", "4i", 0.3969, 0, 0.6025], ["Si", "4i", 0.1156, 0, 0.1818], ["Se", "4g", 0, 0.2479, 0], ["Se", "4i", 0.1168, 0, 0.4065], ["Se", "4i", 0.3001, 0, 0.2383]]}}, "values": {"formation_energy_eV_per_atom": -0.857, "energy_above_hull_meV_per_atom": 0, "cohesive_energy_eV_per_atom": 3.54, "band_gap_eV": 2.15, "gap_is_direct": false, "least_direct_gap_eV": 2.46, "density_g_per_cm3": 5.0, "volume_Å3_per_atom": 30.71, "magnetic_order": "none", "formation_energy_with_spin_orbit_eV_per_atom": -0.834, "band_gap_with_spin_orbit_eV": 2.1, "least_direct_gap_with_spin_orbit_eV": 2.41, "dimensions_of_bonding": 3, "is_polar": false, "nearest_neighbours_Å": {"Si–Se": 2.23, "Tl–Se": 3.04, "Rb–Se": 3.42}, "neighbours": {"Rb": "7 Se at 3.42 to 3.71 Å [2 more Se at 4.25 Å]", "Tl": "5 Se at 3.04 to 3.48 Å [2 more Se at 3.69 Å]", "Si": "4 Se (1 at 2.23, 1 at 2.24 and 2 at 2.33 Å) [SiSe₄ tetrahedron, angles 95 to 114°]", "Se1": "2 Si at 2.33 Å (85° apart) and 2 Rb at 3.71 Å", "Se2": "1 Si at 2.23 Å, 3 Tl (1 at 3.15 and 2 at 3.48 Å) and 2 Rb at 3.42 and 3.50 Å", "Se3": "1 Si at 2.24 Å, 2 Tl at 3.04 and 3.38 Å and 3 Rb (1 at 3.46 and 2 at 3.53 Å)"}, "shortest_distances_of_other_pairs_Å": {"Si–Si": 3.14, "Tl–Si": 3.68}, "lowest_mixture_of_other_formulas": [{"formula": "Rb2Si2Se5", "space_group": "C2/c", "share_of_atoms": 0.375, "formation_energy_eV_per_atom": -0.971, "structure_is_from": "the Materials Project"}, {"formula": "Tl4SiSe4", "space_group": "C2/c", "share_of_atoms": 0.375, "formation_energy_eV_per_atom": -0.532, "structure_is_from": "the Materials Project"}, {"formula": "Rb2SiSe3", "space_group": "C2/m", "share_of_atoms": 0.25, "formation_energy_eV_per_atom": -1.146, "structure_is_by_analogy": true}], "energy_above_that_mixture_meV_per_atom": -7}, "notes_on_the_results": {"notes": ["Through its 5 Se, Tl shares edges with 3 Tl and 1 Si, and corners with 2 Tl (Tl–Se–Tl 175°) and 3 Si. Through its 4 Se, Si shares edges with 1 Tl and 1 Si, and corners with 3 Tl. That count leaves out Rb.", "No moments survive from a start with parallel spins.", "The band gap is indirect, from the zone-boundary point k = (0.5, 0.5, 0) to a point near k = (0.01, 0, 0.39). The least direct gap lies at a point near k = (0.11, 0, 0.37). Here k is in the reciprocal axes of the conventional cell."], "on_the_method": {"known_error": "On compounds with a large volume per atom in our tests, it missed measured formation enthalpies by 0.06 eV per atom and volumes by 1.7% on average. Its competing phases and elements may have used any of our builds. Put on one zero, their energies agreed within 0.13 meV per atom in nine of ten, but about one magnetic run in fifty ended in another state."}}, "run_times": {"relaxation_and_ground_state": ["The learned potential PET-MAD, first guess at the structure, which DFT may not use (12 atoms): 12 s on 4 vCPUs (Intel Xeon).", "Our DFT code, r²SCAN+rVV10 single point, 2 runs (12 atoms): 10 s (18 k-points) and 22 s (30 k-points, spin-polarised) on 4 vCPUs (Intel Xeon).", "Our DFT code, r²SCAN+rVV10 single point (12 atoms, 108 k-points): 13 s on 16 vCPUs (Intel Xeon).", "Our DFT code, r²SCAN+rVV10 relaxation (12 atoms, 30 k-points, 7 steps): 21 s on 16 vCPUs (Intel Xeon).", "Our DFT code, r²SCAN+rVV10 single point with band energies, 3 runs (12 atoms, 30 k-points): from 7 s (bands at 41 k-points) to 15 s (bands at 69 k-points) on 16 vCPUs (Intel Xeon), summing to 32 s.", "Our DFT code, r²SCAN+rVV10 single point with band energies (12 atoms, 30 k-points, bands at 10 k-points): 15 s on 4 vCPUs (Intel Xeon).", "Our DFT code, r²SCAN+rVV10+SOC single point with band energies (12 atoms, 18 k-points, bands at 15 k-points): 10 s on 16 vCPUs (Intel Xeon).", "Together these used 24 vCPU-minutes."]}}